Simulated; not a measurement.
{"formula": "Ag2MgP2S6", "space_group": "C2/c", "property": "large polarons", "method": {"name": "r²SCAN, by Fröhlich's model and Feynman's solution of it, from the band masses, the Born charges and the vibrations at Γ", "program": "dft", "known_error": "In our tests on six simple semiconductors and halides, the electrons' coupling lay within 20% of the value that follows from measurements in five (listed by Devreese, arXiv:cond-mat/0004497) and was half of it in CuCl (whose measured phonon we took from memory), and holes, edges of d or f bands and compounds of Pb, Bi or Po weren't tested."}, "notes": ["Masses are in electron masses, at the polar phonons' energy from each band edge, and α is the Fröhlich coupling. The model leaves out short-range forces, which can trap a carrier whatever its α.", "Here k is in the reciprocal vectors of the cell that is given.", "The remaining notes are on the crystal's structure and ground state.", "r²SCAN puts Cu's and Ag's filled d levels too high, so such a compound's gap is typically 0.6 to 1.1 eV too narrow, and can close."], "caution": "Some of these results are doubtful; see the notes after them.", "values": {"electron_frohlich_coupling": null, "electron_polaron_binding_meV": null, "electron_polaron_mass_m_e": null, "hole_frohlich_coupling": null, "hole_polaron_binding_meV": null, "hole_polaron_mass_m_e": null, "mean_longitudinal_polar_phonon_meV": null}, "structure": {"cell": {"a": 6.351, "b": 10.988, "c": 13.746, "beta": 98.8}, "sites": [["Ag", "8f", 0.0402, 0.0835, 0.3619], ["Mg", "4e", 0, 0.4183, 0.25], ["P", "8f", 0.0295, 0.2495, 0.8327], ["S", "8f", 0.0663, 0.4149, 0.6234], ["S", "8f", 0.1478, 0.1115, 0.622], ["S", "8f", 0.1526, 0.2775, 0.1253]], "relaxed_in": "r²SCAN", "starting_structure": "a calculated one from the Materials Project"}, "ground_state": {"method": "r²SCAN", "program": "dft", "energy_above_hull_meV_per_atom": 0, "magnetic_order": "none"}, "notes_on_the_results": {"notes": ["A polar vibration is so soft that the coupling depends on small errors in the forces. The lowest polar one lies at 33 cm⁻¹, and its kinetic energy is 56% Ag and 30% S. Adding (2.5 meV)² to the square of each vibration's energy changes the coupling by more than our limit of 8%.", "ε∞ is 5.54 and ε₀ is 8.59, and 1/ε∞ − 1/ε₀, as a mean over directions, is 0.0663. The longitudinal polar modes that screen most lie between 5 and 71 meV. One mean stands for them only roughly. Of all this, only ε∞ counts as a value.", "Electrons, at Γ: the conductivity mass is 0.42, and α uses ⟨√m⟩² = 0.50. Summed over the polar modes, α is 1.72, and with a mean phonon of 17 meV the length √(ħ/2mω) is 21.5 Å. The polaron is bound by 29.3 meV, and its mass is 0.66. With the band's anisotropy, the coupling is taken to add to the polaron's mass as α = 2.33 would in a round band. By direction and band, the masses run from about 0.22 to 5.4 or more, so one mass stands for them only roughly. None of these numbers for the electrons counts as a value, since they rest on that soft vibration.", "Holes, at a point near k = (0.63, 0, −0.43): the conductivity mass is 1.2, and α uses ⟨√m⟩² = 1.2. Summed over the polar modes, α is 2.39, and with a mean phonon of 19 meV the length √(ħ/2mω) is 12.9 Å. The polaron is bound by 46.0 meV, and its mass is 1.9. By direction and band, the masses run from about 0.61 to 2.9 or more, so one mass stands for them only roughly. Another valley at Γ, 0.14 eV further from the gap, is left out. None of these numbers for the holes counts as a value, since they rest on that soft vibration.", "The remaining notes are on the crystal's structure and ground state.", "The crystal's relaxation moved far from the starting structure."]}, "run_times": {"this_property": ["r²SCAN DFPT Γ-point phonons, permittivity and Born charges with their ground state (22 atoms, 32 k-points, further k-points of its own for the field's response): 2.4 min on 16 vCPUs (Intel Xeon).", "r²SCAN single point with band energies, 3 runs (22 atoms, 32 k-points): from 8 s (bands at 15 k-points) to 39 s (bands at 105 k-points) on 16 vCPUs (Intel Xeon), summing to 81 s.", "r²SCAN single point with band energies, 2 runs (22 atoms, 32 k-points): 16 s (bands at 1 k-point) and 23 s (bands at 5 k-points) on 4 vCPUs (Intel Xeon).", "Together these used 63 vCPU-minutes."]}}